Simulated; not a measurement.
{"formula": "Mg2SnSiAs4", "space_group": "I-4", "property": "Pockels effect", "method": {"name": "r²SCAN perturbation theory for χ⁽²⁾, the Raman tensors and the Born charges, and r²SCAN+rVV10 finite displacements for the vibrations at Γ, in a clamped cell at 0 K and at low optical frequency", "program": "The DFT code, with our own scripts for combining those by Veithen, Gonze and Ghosez's formula", "known_error": "In our tests on ten bulk crystals with gaps over 1.5 eV in r²SCAN, a main entry was typically 16% from the measured one and 0.6 to 1.3 times it, but three or four times off against films of AlN and GaN, and other entries were rougher."}, "notes": ["r is in Voigt's notation, with x, y and z along a, b and c. Symmetry gives the entries that aren't listed, and all change sign in the inverted crystal.", "Each largest value is over all polarisations of the light and directions of the field. The field's sense, which isn't given, is the one that makes r positive, and its parts' signs follow that.", "A field E changes the refractive index n by −n³rE/2.", "The values leave out spin–orbit coupling.", "The remaining notes are on the crystal's structure and ground state.", "The gap in r²SCAN+rVV10 is typically 20 to 30% too narrow, by our tests."], "structure": {"cell": {"a": 5.98, "c": 11.289}, "sites": [["Mg", "2a", 0, 0, 0], ["Mg", "2c", 0, 0.5, 0.25], ["Sn", "2b", 0, 0, 0.5], ["Si", "2d", 0, 0.5, 0.75], ["As", "8g", 0.2298, 0.268, 0.8665]], "relaxed_in": "r²SCAN+rVV10", "starting_structure": "a calculated one from the Open Quantum Materials Database"}, "values": {"largest_r_pm_per_V": 3.86, "largest_n3r_pm_per_V": 107, "largest_n3r_over_the_permittivity_along_the_field_pm_per_V": 9.36, "of_the_largest_r": {"light_polarised": "at θ = 56° from z and φ = 39° from x", "field": "at θ = 53° from z and φ = 37° from x", "electrons_part_pm_per_V": 4.39, "ions_part_pm_per_V": -0.53, "clamped_permittivity_along_the_field": 11.5, "vibrations_that_give_most": [{"frequency_cm-1": 289, "part_pm_per_V": -0.21, "kinetic_energy": "76% on Mg and 23% on As"}, {"frequency_cm-1": 73, "part_pm_per_V": 0.18, "kinetic_energy": "66% on As, 16% on Mg and 16% on Sn"}, {"frequency_cm-1": 224, "part_pm_per_V": -0.17, "kinetic_energy": "55% on As and 41% on Sn"}]}, "r_pm_per_V": {"r63": 3.33, "r41": 3.2, "r51": 0.82, "r13": 0.72}, "electrons_parts_pm_per_V": {"r63": 3.87, "r41": 3.61, "r51": 0.82, "r13": 0.88}, "ions_parts_pm_per_V": {"r63": -0.54, "r41": -0.41, "r51": 0.0, "r13": -0.16}, "refractive_indices_for_light_polarised": {"across c": 2.995, "along c": 3.1}}, "ground_state": {"method": "r²SCAN+rVV10", "program": "dft", "energy_above_hull_meV_per_atom": 3, "magnetic_order": "none"}, "notes_on_the_results": {"notes": ["The electrons' response keeps r²SCAN's own gap, which is about 1.6 eV on its k-mesh, though a mesh can miss the band edges. The cell is clamped, as above its acoustic resonances, so the part that a piezoelectric strain adds is left out.", "The product n³r is largest for about the same light and field as r.", "The ratio of n³r to the clamped permittivity along the field is largest for about the same light and field as r."]}, "run_times": {"this_property": ["r²SCAN DFPT Raman tensors and χ⁽²⁾ with their ground state (8 atoms, 4×4×4 k-mesh, 640-point k-mesh for the field's response in a reduced basis): 39 min on 16 vCPUs (AMD EPYC).", "r²SCAN+rVV10 finite-difference Γ-point phonons with their ground state (8 atoms, 75 k-points): 7.8 min on 16 vCPUs (Intel Xeon).", "r²SCAN DFPT permittivity and Born charges with their ground state (8 atoms, 75 k-points, 672-point k-mesh for the field's response in a reduced basis): 8.7 min on 16 vCPUs (AMD EPYC).", "Together these used 15 vCPU-hours."]}}